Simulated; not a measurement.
{"formula": "Ca2Ta2O7", "space_group": "C2/m", "property": "doping limits", "method": {"name": "r²SCAN supercells of the charged native defects, at one k-point, corrected for their size, and set against HSE06's band edges", "program": "VASP 6.6.1, with our DFT code for the band edges and the permittivity, and pydefect 0.10.1 for the correction", "known_error": "Where two crystals' limits differed by 0.75 eV or more, the one with the lower value had reached the higher measured carrier density in 26 of 26 p-type pairs, mostly against three oxides, and 36 of 47 n-type ones, and in wide gaps the limits can be too hopeful by 0.7 eV or more."}, "notes": ["The limits are from vacancies of Ca, Ta and O; interstitial Ca, Ta and O; the antisites O on Ca, O on Ta, Ca on O, Ta on O, Ta on Ca and Ca on Ta. Net charges are in brackets, with any spin. With its electrons paired, each is taken at its usual charges, or, if it has none, at growing charges of both signs, up to one that is too great for it, and beyond 4 only as far as its ions' full charges lead. Unpaired electrons are tried where one of those states has a level for them. A listed state needn't be the defect's stable one anywhere in the gap, and at a high charge may include carriers that the host traps beside it. The supercell has 66 atoms, and its images lie 9.7 Å apart. There, at one mean-value k-point, away from Γ, VASP relaxed 109 defect structures with PBEsol, and then, with r²SCAN, each defect's best at each charge that it held. A relaxation stops, often at its first step in the second functional, once it is predicted to gain under 4 meV more in the first or 8 meV in the second, and that gain is counted. One that runs out of steps may have up to 50 meV left. The size correction (after Kumagai and Oba) uses a static permittivity of 6.7 to 14.2 by axis.", "A limit is the Fermi level at which the first of these native defects costs nothing, and says nothing of whether a dopant dissolves or is shallow.", "The remaining notes are on the crystal's structure and ground state.", "In a wide-gap oxide of Ti, V, Nb, Ta, Mo or W, the gap in r²SCAN is typically 0 to 15% below the measured edge of absorption, by our tests."], "caution": "The crystal's structure or ground state is in some doubt; see the notes after the results.", "values": {"host_band_gap_eV": 6.25, "p_type_limit_above_valence_band_eV": 1.7, "n_type_limit_below_conduction_band_eV": null, "growth_for_these_limits": "the best for each doping"}, "structure": {"cell": {"a": 6.709, "b": 9.698, "c": 5.514, "beta": 100.68}, "sites": [["Ca", "4g", 0, 0.3122, 0], ["Ta", "4i", 0.255, 0, 0.3906], ["O", "2c", 0, 0, 0.5], ["O", "4i", 0.4345, 0, 0.707], ["O", "8j", 0.2265, 0.1588, 0.2055]], "relaxed_in": "r²SCAN", "starting_structure": "a calculated one from the Alexandria database"}, "ground_state": {"method": "r²SCAN", "program": "our DFT code", "energy_above_hull_meV_per_atom": 58, "magnetic_order": "none"}, "notes_on_the_results": {"notes": ["Aligned by the mean electrostatic potential, HSE06's valence-band top lies 0.72 eV below r²SCAN's, and its conduction-band bottom 0.41 eV above r²SCAN's, whose gap is 5.12 eV with the supercell's settings. These values leave out spin–orbit coupling, which narrows the ground state's gap by 0.05 eV. HSE06 can make a gap this wide too narrow, and both limits too hopeful. In our tests the limits were up to 0.7 eV too hopeful in main-group oxides and nitrides, and the gaps fell shortest in salts, while those of titanates and a tantalate were about right. The chemical potentials are bounded by the crystal's competing phases, calculated in our DFT code with r²SCAN at 0 K, and by O₂ at 1000 K and 1 bar, with free energies from CODATA and the NIST-JANAF tables. Any lower form of its own formula is ignored. These energies put the crystal 49 meV per atom above its competing phases of other formulas, so it is taken as level with them, which narrows the chemical potentials' range or fixes them.", "p-type limit: 1.70 eV, counted from the valence-band top into the gap. With the Fermi level there, Ta on Ca (3+) costs nothing. This is with chemical potentials, counted from the elements at 0 K, of −5.79 eV for Ca, −8.61 eV for Ta and −1.10 eV for O, in equilibrium with O₂ gas at 1000 K and 1 bar, solid Ca₅Ta₄O₁₅ (structure by analogy) and solid CaTa₂O₆ from the Materials Project. The limit depends on how stable solid Ca₅Ta₄O₁₅ really is, for which only a predicted structure was used.", "In that growth, with the Fermi level at the valence-band top, the formation energies, in the order in which the donors would pin it, are −5.10 eV for Ta on Ca (3+), −3.05 eV for interstitial Ca (2+), −1.54 eV for the O vacancy (2+), −2.84 eV for Ca on O (4+), −3.39 eV for interstitial Ta (5+), −1.24 eV for Ta on Ca (2+, spin 1/2), −1.22 eV for interstitial Ta (4+, spin 1/2), −1.19 eV for Ta on O (7+), −0.50 eV for Ca on O (3+, spin 1/2), −0.29 eV for Ta on O (6+, spin 1/2), 0.74 eV for Ta on O (5+), 2.78 eV for Ta on O (4+, spin 1/2), 2.25 eV for Ca on O (2+), 4.69 eV for O on Ta (4+, spin 3/2), 3.63 eV for O on Ca (3+, spin 3/2), 1.44 eV for the O vacancy (+, spin 1/2), 4.48 eV for O on Ta (3+), 1.71 eV for interstitial Ca (+, spin 1/2), 5.57 eV for Ta on O (3+), 4.21 eV for O on Ca (2+, spin 1), 4.47 eV for O on Ta (2+, spin 1/2), 9.26 eV for Ta on O (2+, spin 1/2), 4.78 eV for O on Ca (+, spin 1/2), 6.11 eV for O on Ta (+, spin 1), 7.03 eV for Ca on O (+, spin 1/2) and 13.26 eV for Ta on O (+, spin 1). Where a defect costs more at a greater charge, by these energies it never takes that charge with the Fermi level in the gap. For a lower form of Ta on O (7+) there is only a rough estimate from PBEsol, by which it would pin the Fermi level later. Ta on Ca (3+) has 6 O at 1.95 to 2.06 Å, where Ca had 6 O at 2.27 to 2.42 Å.", "n-type limit: not settled, since the whole cell rearranged around one form of O on Ca (4−), which might pin first. The structures that did settle put it at 0.50 eV or more, counted from the conduction-band bottom into the gap. With the Fermi level at that value, interstitial O (2−) costs nothing. This is with chemical potentials, counted from the elements at 0 K, of −2.35 eV for Ca, 0.00 eV for Ta and −4.54 eV for O, in equilibrium with elemental Ta, solid Ca₅Ta₄O₁₅ (structure by analogy) and solid CaTa₂O₆ from the Materials Project. The limit depends on how stable solid Ca₅Ta₄O₁₅ really is, for which only a predicted structure was used.", "In that growth, with the Fermi level at the conduction-band bottom, the formation energies, in the order in which the acceptors would pin it, are −1.00 eV for interstitial O (2−), −0.49 eV for the Ca vacancy (2−), −0.43 eV for O on Ca (4−), 0.48 eV for Ca on Ta (3−), 2.37 eV for the Ta vacancy (5−), 3.52 eV for O on Ta (7−), 4.20 eV for O on Ta (6−, spin 1/2), 2.37 eV for O on Ca (3−, spin 1/2), 4.20 eV for Ca on O (5−, spin 1/2), 3.53 eV for the Ta vacancy (4−, spin 1/2), 3.71 eV for Ca on O (4−, spin 1), 6.13 eV for O on Ta (5−), 3.73 eV for Ca on O (3−, spin 1/2), 3.76 eV for Ta on O (3−), 3.21 eV for Ca on Ta (2−, spin 1/2), 6.86 eV for O on Ta (4−, spin 1/2), 3.82 eV for Ta on O (2−, spin 1/2), 4.03 eV for Ca on O (2−), 2.10 eV for interstitial O (−, spin 1/2), 4.74 eV for O on Ca (2−), 10.15 eV for O on Ta (3−), 4.62 eV for Ta on O (−), 4.79 eV for Ca on O (−, spin 1/2), 5.12 eV for the Ca vacancy (−, spin 1/2), 12.10 eV for O on Ta (2−, spin 1/2), 8.97 eV for O on Ca (−, spin 1/2) and 16.16 eV for O on Ta (−). Where a defect costs more at a greater charge, by these energies it never takes that charge with the Fermi level in the gap. For a lower form of O on Ca (3−, spin 1/2) there is only a rough estimate from PBEsol, by which it would pin the Fermi level later. Interstitial O (2−) has 2 Ta at 2.13 Å, and 2 O atoms have moved 0.8 to 0.9 Å away from it.", "O on Ca (4+) is left out, since it doesn't hold that charge here, and takes electrons from the valence band or from distant atoms. Whether a defect holds a charge was tested only in PBEsol or r²SCAN, so a state that is left out might be held with the Fermi level between r²SCAN's band edge and HSE06's. One of the runs for each of O on Ta (3+) and O on Ta (4+, spin 3/2) gave no usable energy, so a cheaper form may have been missed. A hole or an electron in a wide orbital that is made of a band's own states is taken to move with that band's edge from r²SCAN to HSE06. The formation energies above include that change, which is 0.72 eV for the Ca vacancy (−, spin 1/2).", "The remaining notes are on the crystal's structure and ground state.", "The crystal lies 58 meV per atom above another structure of this formula, one built by analogy with a form of Ca₂Nb₂O₇, in space group P2_1.", "Another structure of this formula, a measured one (COD 1001177) in space group Fd-3m, lies 42 meV per atom below the crystal."]}, "run_times": {"this_property": ["Our DFT code, r²SCAN single point (11 atoms, 60 k-points): 6 s on 4 vCPUs (AMD EPYC).", "Our DFT code, HSE06 single point with band energies (11 atoms, 30 k-points, bands at 7 k-points): 57 s on 16 vCPUs (AMD EPYC).", "Our DFT code, r²SCAN single point with band energies (11 atoms, 135 k-points, bands at 4 k-points): 7 s on 4 vCPUs (AMD EPYC).", "Our DFT code, r²SCAN DFPT Γ-point phonons, permittivity and Born charges with their ground state (11 atoms, 60 k-points, further k-points of its own for the field's response): 20 s on 16 vCPUs (AMD EPYC).", "pydefect, finite-size charge corrections, 169 runs: 2 to 4 s each on 4 vCPUs, summing to 7.6 min.", "Its runs, timed or not, include those on the perfect crystal, and any on an element, but not those behind its hull of competing phases."]}}